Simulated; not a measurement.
{"formula": "C13H11N3O2Os", "space_group": "P-1", "property": "spin–orbit splittings at the band edges", "method": {"name": "r²SCAN with spin–orbit coupling", "program": "dft", "known_error": "In our tests on 11 semiconductors with no atom heavier than tellurium, r²SCAN's split-off energies were typically 5% under the measured ones (in Carrier and Wei, arXiv:cond-mat/0403409), while its gaps are usually too narrow, and its spin splittings have had only one test against measurement (Sakano et al., arXiv:1205.3005)."}, "notes": ["The bands, and so the gap, were made self-consistent with spin–orbit coupling, with no atom moved.", "The crystal has an inversion, which with time reversal keeps every level twofold, so no band's spins are split.", "Coordinates of k are in the reciprocal axes of the conventional cell.", "The remaining notes are on the crystal's structure and ground state.", "In a crystal of molecules, the gap in r²SCAN+rVV10 was typically 35 to 45% narrower than by G₀W₀ in our tests."], "structure": {"cell": {"a": 7.921, "b": 9.068, "c": 9.683, "alpha": 115.24, "beta": 96.84, "gamma": 103.94}, "sites": [["Os", "2i", 0.1625, 0.3091, 0.1298], ["C", "2i", 0.087, 0.4707, 0.2795], ["C", "2i", 0.1257, 0.8931, 0.2578], ["C", "2i", 0.1325, 0.986, 0.1721], ["C", "2i", 0.1637, 0.9763, 0.4196], ["C", "2i", 0.1798, 0.437, 0.023], ["C", "2i", 0.2042, 0.1552, 0.4987], ["C", "2i", 0.2051, 0.24, 0.4106], ["C", "2i", 0.2139, 0.9578, 0.9349], ["C", "2i", 0.2732, 0.8405, 0.8167], ["C", "2i", 0.3824, 0.1794, 0.8946], ["C", "2i", 0.3867, 0.8955, 0.739], ["C", "2i", 0.4337, 0.4562, 0.2618], ["C", "2i", 0.443, 0.0702, 0.7788], ["O", "2i", 0.0502, 0.5773, 0.3781], ["O", "2i", 0.2027, 0.5199, 0.9585], ["N", "2i", 0.1057, 0.8957, 0.0117], ["N", "2i", 0.1691, 0.1597, 0.251], ["N", "2i", 0.2677, 0.1267, 0.97], ["H", "2i", 0.0991, 0.7557, 0.1922], ["H", "2i", 0.163, 0.9036, 0.484], ["H", "2i", 0.2316, 0.2271, 0.6257], ["H", "2i", 0.2329, 0.7083, 0.7947], ["H", "2i", 0.2341, 0.3782, 0.4671], ["H", "2i", 0.4342, 0.805, 0.6504], ["H", "2i", 0.4247, 0.3158, 0.9303], ["H", "2i", 0.4594, 0.5953, 0.3161], ["H", "2i", 0.4683, 0.4263, 0.3576], ["H", "2i", 0.4671, 0.8794, 0.278], ["H", "2i", 0.4716, 0.5727, 0.8116]], "relaxed_in": "r²SCAN+rVV10", "starting_structure": "a measured one from the Crystallography Open Database"}, "values": {"r²SCAN_gap_without_the_coupling_eV": 2.3, "r²SCAN_gap_with_the_coupling_eV": 2.29, "valence_top_at": "near k = (0.13, −0.42, 0.33)", "conduction_bottom_at": "near k = (0.29, 0.29, −0.25)", "valence_spin_splitting_meV": 0, "valence_spin_splitting_coefficient_α_eV_Å": 0, "conduction_spin_splitting_meV": 0, "conduction_spin_splitting_coefficient_α_eV_Å": 0}, "ground_state": {"method": "r²SCAN+rVV10", "program": "dft", "energy_above_hull_meV_per_atom": 217, "magnetic_order": "none"}, "notes_on_the_results": {"notes": ["Without the coupling, neither edge is a threefold level that lies clear of the other bands, so no split-off energy is given."]}, "run_times": {"this_property": ["r²SCAN single point, 2 runs (60 atoms): 12 s (3×3×3 k-mesh) and 28 s (80 k-points) on 16 vCPUs (Intel Xeon).", "r²SCAN single point with band energies, 3 runs (60 atoms, 3×3×3 k-mesh): from 15 s (bands at 30 k-points) to 36 s (bands at 61 k-points) on 16 vCPUs (Intel Xeon), summing to 74 s.", "r²SCAN+SOC single point with band energies (60 atoms, 3×3×3 k-mesh, with a search for the band edges over many further k-points): 41 s on 16 vCPUs (Intel Xeon).", "Together these used 41 vCPU-minutes."]}}